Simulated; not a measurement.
{"formula": "Ca3Pt2Ga2", "space_group": "Pbcm", "property": "vacancy", "of": {"defect": "Ga vacancy", "site": ["Ga", "4d", 0.3552, 0.5904, 0.25], "charge": 0}, "method": {"name": "r²SCAN supercell, relaxed in a fixed cell", "program": "dft", "known_error": "In 25 pure metals the vacancy's energy was 0.3 eV from the measured one on average and up to 1.1 eV off; no alloy or metallic compound was checked, and of magnetic compounds only two oxides, whose O vacancies were 0.3 and 0.9 eV too high."}, "notes": ["It is in a supercell of 56 atoms that repeats every 9.8 Å.", "In the compound the chemical potential of Ga is at most its element's, and wherever it is lower, the vacancy costs less by as much.", "An element's sites are numbered in the order in which the structure lists them.", "The values leave out spin–orbit coupling."], "structure": {"cell": {"a": 5.76, "b": 7.873, "c": 13.784}, "sites": [["Ca", "4d", 0.1304, 0.2422, 0.25], ["Ca", "8e", 0.3571, 0.6067, 0.5984], ["Pt", "8e", 0.1386, 0.5306, 0.0934], ["Ga", "4c", 0.1192, 0.25, 0], ["Ga", "4d", 0.3552, 0.5904, 0.25]], "relaxed_in": "r²SCAN", "starting_structure": "a calculated one from the Materials Project"}, "values": {"formation_energy_with_its_atom_put_in_its_element_eV": 1.99, "the_same_with_no_atom_moved_eV": 2.17, "element_as": "α-Ga (space group Cmce)", "change_of_net_moment_muB": 0.0}, "ground_state": {"method": "r²SCAN", "program": "dft", "energy_above_hull_meV_per_atom": 0, "magnetic_order": "none"}, "notes_on_the_results": {"notes": ["Of the sites that DFT relaxed, the cheapest is Ga2.", "Relaxing moves the nearest atoms: 2 Pt by 0.09 Å outwards; 2 Ca by 0.22 Å inwards on average.", "A learned potential (PET-OMat) gave DFT its first guesses, and found no other low minimum by pushing the atoms around this vacancy. Also relaxed: Ga1, 0.53 eV higher (its largest move is Pt's 0.14 Å). That comparison is only on the relaxation's coarser k-points."]}, "run_times": {"this_property": ["The learned potential PET-OMat, relaxations of a supercell with a vacancy (55 atoms, 2 defect positions): 35 s on 16 vCPUs (AMD EPYC).", "r²SCAN relaxation in a fixed cell, 3 runs (16 k-points): from 34 s (56 atoms, 4 steps) to 64 s (55 atoms, 5 steps) on 16 vCPUs, summing to 2.6 min.", "r²SCAN single point, 7 runs (55 atoms): from 40 s (16 k-points) to 6.7 min (144 k-points) on 16 vCPUs (Intel Xeon), summing to 25 min.", "r²SCAN single point, 2 runs (28 atoms): 34 s (32 k-points) and 2.5 min (288 k-points) on 4 vCPUs (Intel Xeon 6975P-C).", "Together these used 7.7 vCPU-hours.", "Its runs, timed or not, include those on the perfect crystal, but not any shared ones behind its element's energy."]}}